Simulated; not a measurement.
{"material": "amorphous Mg₀.₆Si₀.₄O₁.₀₂N₀.₂₅ on 4H-SiC", "family": "amorphous insulators on GaN and silicon carbide", "design": {"channel": "4H-SiC", "host": "Mg", "guest": "Si", "share": 0.4, "nitrogen": 0.2}, "what": "one cell of amorphous Mg₀.₆Si₀.₄O₁.₀₂N₀.₂₅", "formula": "Mg33N14O56Si22", "method": "Quenched from the melt with the learned potential PET-MAD, which also gave the vibrations, and relaxed with its cell in r²SCAN (our DFT code). The gap with vibrations is from one snapshot, so its difference from the gap at rest is noisy. A gap is at Γ. It passes over one filled level for every 20 anions, and up to as many empty ones that are spread over fewer than ten atoms. The optical permittivity is from r²SCAN in VASP.", "check_against_measurements": {"summary": "Barriers for holes were compared with 18 photoemission values from three groups, mostly of simple oxides on GaN. A change of insulator within one group's values was 0.63 eV off, against 1.03 eV for predicting no change, but among the metal oxides alone it was hardly better than predicting no change. Barriers for electrons failed the same check (1.6 eV off, no better than no change), and oxynitrides, the interface's own dipole and the other properties are unchecked.", "properties": {"barrier for holes": {"bar": "missed, with an error in a change of 0.63 eV, where 0.5 was allowed and predicting no change gives 1.03", "least_change_taken_as_resolved": "0.65 eV"}}, "failed": {"barrier for electrons": "an error in a change of 1.63 eV, against a bar of 0.50 and 1.60 for predicting no change"}}, "known_limit": "Against 12 measured cases on GaN and SiC, ten of this method's conduction edges were within about 0.8 eV, as often high as low. MgO's was about 3 eV too low, and that of an oxide of Al and Ti 1.5 eV too high. So a change in the barrier for electrons between insulators was no better than predicting none.", "caveats": ["By our own rule, a cell is partly crystallised if its cations' strongest Bragg peak is over half a perfect crystal's. Glassy ones have 0.15 to 0.4 of it, and some lie between.", "The hybrid's gaps of these glasses can miss those of real films by about 2 eV either way. Silica's is 9.9 eV against a measured 8.9 (Afanas'ev and Stesmans, 2000), and MgO's barriers on GaN are 2.3 eV for holes and 0.1 for electrons, against a measured 1.2 and 2.8 (Supardan and colleagues, 2019)."], "quench_ps": 13.8, "partly_crystallised": false, "density_g_cm3": 2.811, "optical_permittivity_zz": 2.853, "gap_ev": {"r2scan": 3.357, "hse06": 4.249, "dielectric_dependent_pbe0": 5.855, "dielectric_dependent_pbe0_with_vibrations": 5.749}, "cations": {"Mg": {"anions_around": 4.606, "median_bond_angstrom": 2.054}, "Si": {"anions_around": 4.0, "median_bond_angstrom": 1.659}}, "largest_force_left_ev_angstrom": 0.049, "structure_from_learned_potential": {"lattice_angstrom": [[11.436, 0.0, 0.0], [0.0, 11.436, 0.0], [0.0, 0.0, 11.436]], "sites_fractional": [["Si", 0.2997, 0.9393, 0.5606], ["O", 0.7778, 0.8295, 0.3], ["N", 0.0048, 0.2316, 0.1978], ["O", 0.8125, 0.6318, 0.1194], ["O", 0.609, 0.6766, 0.3615], ["O", 0.2768, 0.6427, 0.3855], ["O", 0.1218, 0.1238, 0.585], ["Si", 0.7824, 0.5627, 0.7527], ["N", 0.2709, 0.4992, 0.6499], ["Si", 0.382, 0.2289, 0.1839], ["O", 0.5014, 0.387, 0.6471], ["N", 0.1517, 0.2256, 0.384], ["N", 0.1778, 0.5063, 0.9646], ["O", 0.9617, 0.0709, 0.8334], ["Mg", 0.4046, 0.8198, 0.9376], ["O", 0.3846, 0.3785, 0.952], ["Mg", 0.986, 0.7265, 0.6527], ["Mg", 0.5079, 0.0209, 0.0348], ["Si", 0.5582, 0.2858, 0.2881], ["Si", 0.6586, 0.8105, 0.3685], ["O", 0.6694, 0.0054, 0.0402], ["Si", 0.5546, 0.5176, 0.66], ["Si", 0.8636, 0.5341, 0.2076], ["Mg", 0.0173, 0.3859, 0.7961], ["Mg", 0.6439, 0.6088, 0.1862], ["Si", 0.5757, 0.6138, 0.9111], ["Mg", 0.5473, 0.8218, 0.6253], ["Si", 0.1044, 0.9032, 0.2168], ["O", 0.2455, 0.1074, 0.8809], ["Mg", 0.6117, 0.0936, 0.6877], ["Mg", 0.6748, 0.8954, 0.8932], ["Mg", 0.7394, 0.1375, 0.1261], ["Si", 0.2115, 0.8256, 0.7553], ["O", 0.4113, 0.8589, 0.5173], ["Si", 0.8737, 0.1295, 0.7342], ["Si", 0.141, 0.2854, 0.2521], ["Mg", 0.11, 0.1456, 0.7628], ["O", 0.1719, 0.9058, 0.5105], ["O", 0.842, 0.6886, 0.7333], ["O", 0.6775, 0.2082, 0.2729], ["Si", 0.3577, 0.0533, 0.8069], ["O", 0.8219, 0.3246, 0.493], ["Mg", 0.9219, 0.7579, 0.3523], ["N", 0.4378, 0.1991, 0.3213], ["Si", 0.2204, 0.3623, 0.6388], ["O", 0.3277, 0.0646, 0.4925], ["Mg", 0.4776, 0.2767, 0.5124], ["N", 0.4962, 0.3347, 0.1573], ["O", 0.303, 0.2699, 0.5645], ["N", 0.2941, 0.9505, 0.713], ["Mg", 0.3534, 0.6265, 0.7223], ["Mg", 0.0718, 0.4968, 0.4053], ["O", 0.7149, 0.5908, 0.8835], ["Mg", 0.7891, 0.8875, 0.6063], ["Mg", 0.9915, 0.2555, 0.5134], ["O", 0.6204, 0.7718, 0.1334], ["O", 0.0712, 0.8492, 0.76], ["O", 0.8736, 0.0346, 0.6263], ["O", 0.1503, 0.9386, 0.0847], ["Mg", 0.4687, 0.3142, 0.8034], ["O", 0.4197, 0.8819, 0.0969], ["O", 0.2343, 0.6521, 0.1429], ["Mg", 0.4488, 0.676, 0.4352], ["Mg", 0.2126, 0.3312, 0.9522], ["O", 0.9526, 0.5853, 0.3076], ["O", 0.9424, 0.4464, 0.1207], ["O", 0.443, 0.9743, 0.8875], ["Si", 0.223, 0.1687, 0.4925], ["Mg", 0.7546, 0.3024, 0.8937], ["Mg", 0.1875, 0.7433, 0.4888], ["Si", 0.1258, 0.6129, 0.8818], ["O", 0.2482, 0.7388, 0.6487], ["O", 0.5717, 0.3757, 0.3992], ["O", 0.4448, 0.1509, 0.7498], ["O", 0.033, 0.3053, 0.9615], ["Si", 0.5105, 0.3957, 0.0233], ["O", 0.0056, 0.8066, 0.2066], ["O", 0.5519, 0.9019, 0.3057], ["Mg", 0.3352, 0.5455, 0.0224], ["O", 0.6504, 0.9224, 0.7221], ["Mg", 0.2366, 0.0885, 0.0546], ["N", 0.2531, 0.7376, 0.877], ["O", 0.661, 0.8496, 0.5023], ["Si", 0.127, 0.5377, 0.6287], ["O", 0.5057, 0.5512, 0.7981], ["O", 0.747, 0.4841, 0.2686], ["O", 0.913, 0.1206, 0.4053], ["Si", 0.2811, 0.7112, 0.2627], ["O", 0.8503, 0.4414, 0.7958], ["Mg", 0.9638, 0.9106, 0.8809], ["O", 0.1852, 0.3073, 0.7685], ["N", 0.6997, 0.5122, 0.6394], ["Mg", 0.7468, 0.1791, 0.4345], ["N", 0.0625, 0.5795, 0.7543], ["O", 0.9562, 0.2444, 0.6966], ["Mg", 0.1596, 0.7745, 0.0365], ["O", 0.8287, 0.8473, 0.9582], ["O", 0.2173, 0.8367, 0.2814], ["N", 0.0883, 0.4024, 0.5697], ["O", 0.1363, 0.4293, 0.2642], ["N", 0.7421, 0.1918, 0.7583], ["O", 0.5964, 0.3393, 0.9262], ["O", 0.5915, 0.1332, 0.5172], ["O", 0.0325, 0.6923, 0.9619], ["Mg", 0.7838, 0.8872, 0.1298], ["Mg", 0.487, 0.0464, 0.4053], ["O", 0.8192, 0.2642, 0.0435], ["Mg", 0.1039, 0.5229, 0.1256], ["Mg", 0.7935, 0.3389, 0.658], ["O", 0.4009, 0.1213, 0.0935], ["Mg", 0.8582, 0.682, 0.9643], ["O", 0.4223, 0.7239, 0.2531], ["N", 0.2393, 0.2546, 0.1434], ["N", 0.524, 0.549, 0.0361], ["Si", 0.5053, 0.824, 0.1899], ["O", 0.932, 0.8267, 0.5158], ["O", 0.5517, 0.752, 0.8927], ["Si", 0.9579, 0.1061, 0.2699], ["Si", 0.9504, 0.3033, 0.0771], ["Mg", 0.7215, 0.4501, 0.4353], ["O", 0.493, 0.6369, 0.6004], ["O", 0.8644, 0.0397, 0.1875], ["Mg", 0.0112, 0.9884, 0.5164], ["O", 0.0699, 0.0149, 0.2933], ["O", 0.0734, 0.6274, 0.527]]}, "structure_after_r2scan": {"lattice_angstrom": [[11.611, -0.045, -0.007], [-0.045, 11.464, 0.143], [-0.007, 0.143, 11.15]], "sites_fractional": [["Si", 0.2971, 0.9534, 0.5681], ["O", 0.7839, 0.8158, 0.2934], ["N", 0.0063, 0.225, 0.1973], ["O", 0.8173, 0.6299, 0.1098], ["O", 0.6299, 0.649, 0.349], ["O", 0.3014, 0.6279, 0.3876], ["O", 0.1159, 0.1222, 0.5959], ["Si", 0.7795, 0.5656, 0.7492], ["N", 0.2676, 0.5032, 0.643], ["Si", 0.3786, 0.2328, 0.194], ["O", 0.5082, 0.3802, 0.642], ["N", 0.1363, 0.2337, 0.3911], ["N", 0.1916, 0.51, 0.9611], ["O", 0.9632, 0.09, 0.853], ["Mg", 0.3908, 0.8248, 0.9397], ["O", 0.3859, 0.3703, 0.943], ["Mg", 0.9898, 0.7289, 0.6462], ["Mg", 0.5043, 0.0231, 0.0463], ["Si", 0.5531, 0.3006, 0.2894], ["Si", 0.6678, 0.7863, 0.3654], ["O", 0.6653, 0.0078, 0.0452], ["Si", 0.5594, 0.5115, 0.6492], ["Si", 0.8593, 0.5268, 0.2001], ["Mg", 0.0142, 0.3948, 0.7921], ["Mg", 0.6512, 0.6019, 0.164], ["Si", 0.5673, 0.6159, 0.9001], ["Mg", 0.545, 0.8236, 0.6168], ["Si", 0.1278, 0.9007, 0.2424], ["O", 0.2499, 0.1192, 0.8893], ["Mg", 0.6111, 0.0916, 0.6901], ["Mg", 0.6637, 0.8925, 0.8947], ["Mg", 0.7382, 0.1391, 0.1323], ["Si", 0.2068, 0.8317, 0.7591], ["O", 0.4204, 0.8989, 0.5268], ["Si", 0.8728, 0.1343, 0.7453], ["Si", 0.1356, 0.2899, 0.2526], ["Mg", 0.1084, 0.1527, 0.7759], ["O", 0.1772, 0.9028, 0.5164], ["O", 0.8463, 0.6891, 0.7324], ["O", 0.6693, 0.222, 0.274], ["Si", 0.3545, 0.06, 0.8115], ["O", 0.8159, 0.3316, 0.4836], ["Mg", 0.9283, 0.7534, 0.3555], ["N", 0.438, 0.2118, 0.3355], ["Si", 0.2115, 0.3699, 0.6379], ["O", 0.3146, 0.0784, 0.4926], ["Mg", 0.4675, 0.2705, 0.515], ["N", 0.486, 0.3406, 0.157], ["O", 0.2918, 0.2765, 0.5673], ["N", 0.2836, 0.9616, 0.7222], ["Mg", 0.3651, 0.6209, 0.7046], ["Mg", 0.0653, 0.5012, 0.4023], ["O", 0.706, 0.6006, 0.8752], ["Mg", 0.7866, 0.8789, 0.6082], ["Mg", 0.9842, 0.2623, 0.5095], ["O", 0.627, 0.7671, 0.1115], ["O", 0.0676, 0.8532, 0.748], ["O", 0.8801, 0.0123, 0.6653], ["O", 0.1675, 0.9436, 0.1085], ["Mg", 0.471, 0.3101, 0.8009], ["O", 0.4254, 0.8769, 0.1023], ["O", 0.2346, 0.6564, 0.1474], ["Mg", 0.4752, 0.5815, 0.4012], ["Mg", 0.215, 0.3366, 0.9499], ["O", 0.9314, 0.5754, 0.3162], ["O", 0.9419, 0.4422, 0.1183], ["O", 0.4397, 0.9815, 0.8945], ["Si", 0.2105, 0.1755, 0.4999], ["Mg", 0.7525, 0.3056, 0.8945], ["Mg", 0.2215, 0.7434, 0.4877], ["Si", 0.1331, 0.6214, 0.8862], ["O", 0.2668, 0.748, 0.6585], ["O", 0.5579, 0.4057, 0.3917], ["O", 0.4421, 0.1519, 0.743], ["O", 0.0351, 0.3116, 0.9599], ["Si", 0.5059, 0.3956, 0.0168], ["O", 0.0401, 0.7937, 0.224], ["O", 0.5616, 0.8737, 0.3045], ["Mg", 0.3365, 0.5501, 0.0383], ["O", 0.6462, 0.921, 0.7183], ["Mg", 0.2381, 0.0944, 0.0655], ["N", 0.2319, 0.7535, 0.8916], ["O", 0.6691, 0.8184, 0.5036], ["Si", 0.1284, 0.5478, 0.6264], ["O", 0.5071, 0.5476, 0.7857], ["O", 0.7406, 0.4672, 0.2443], ["O", 0.9079, 0.1194, 0.4136], ["Si", 0.2991, 0.7038, 0.2644], ["O", 0.8465, 0.4456, 0.7979], ["Mg", 0.9387, 0.9255, 0.8358], ["O", 0.1762, 0.3128, 0.7694], ["N", 0.7024, 0.5142, 0.6322], ["Mg", 0.7436, 0.1849, 0.4315], ["N", 0.0674, 0.5913, 0.7544], ["O", 0.9475, 0.2477, 0.6896], ["Mg", 0.1341, 0.7823, 0.0531], ["O", 0.8263, 0.8526, 0.946], ["O", 0.2453, 0.8317, 0.3023], ["N", 0.0797, 0.4138, 0.572], ["O", 0.1276, 0.4337, 0.2582], ["N", 0.7403, 0.1916, 0.7593], ["O", 0.5966, 0.3385, 0.9259], ["O", 0.5931, 0.1351, 0.517], ["O", 0.0302, 0.67, 0.9805], ["Mg", 0.7797, 0.8907, 0.1242], ["Mg", 0.4796, 0.0462, 0.4175], ["O", 0.822, 0.2602, 0.0428], ["Mg", 0.0969, 0.5304, 0.1121], ["Mg", 0.7903, 0.3413, 0.6532], ["O", 0.3993, 0.1172, 0.1164], ["Mg", 0.8612, 0.6873, 0.9516], ["O", 0.438, 0.6951, 0.2342], ["N", 0.2394, 0.2582, 0.1501], ["N", 0.5212, 0.5471, 0.028], ["Si", 0.5159, 0.808, 0.1824], ["O", 0.9281, 0.8302, 0.5158], ["O", 0.5295, 0.7505, 0.8764], ["Si", 0.9586, 0.1003, 0.2771], ["Si", 0.951, 0.3007, 0.0754], ["Mg", 0.7235, 0.4646, 0.4209], ["O", 0.4935, 0.6188, 0.5754], ["O", 0.8619, 0.0377, 0.1955], ["Mg", 0.0159, 0.982, 0.5298], ["O", 0.067, 0.0057, 0.3127], ["O", 0.0874, 0.6412, 0.5171]]}, "run_times": ["r²SCAN and HSE06 on the channel's crystal in our DFT code (8 atoms): 8 s on 16 vCPUs (Intel Xeon).", "melt, quench and vibrations of the glass with PET-MAD, 6 runs (125 atoms): 2,626 to 3,524 s each on 4 vCPUs (AMD EPYC).", "r²SCAN relaxation of the glass in our DFT code, 6 runs (125 atoms): 134 to 455 s each on 16 vCPUs (AMD EPYC, Intel Xeon).", "levels of the glass in our DFT code, once with HSE06 and twice with dielectric-dependent PBE0, 6 runs (125 atoms): 234 to 472 s each on 16 vCPUs (AMD EPYC, Intel Xeon).", "melt and quench of the insulator on the channel with PET-MAD, 10 runs (299 atoms): 787 to 2,146 s each on 16 vCPUs (AMD EPYC, Intel Xeon).", "r²SCAN relaxation of the stack in our DFT code, 10 runs (395 atoms): 208 to 486 s each on 16 vCPUs (Intel Xeon)."]}